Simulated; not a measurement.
{"formula": "TiSbTe4", "space_group": "C2/m", "property": "orbital make-up of the electronic states", "method": {"name": "r²SCAN+rVV10, with Löwdin's projections of the states", "program": "our DFT code", "known_error": "In our tests on 61 crystals, our DFT code and VASP agreed within 0.05 eV on a centre and 1 point on a share nine times in ten, but another choice of orbitals often changes a share by 10 to 60% of itself, and typically moves a centre by 0.1 eV, or by 0.3 for an early metal's d and 0.7 for a metal's p."}, "notes": ["Our DFT code projects the states on free atoms' orbitals, made orthogonal by Löwdin's method, and our own script averages over energy, so counts and shares are approximate.", "A shell's centre is the mean energy of the middle 80% of its filled states, over all its element's atoms, and its marks are the means around their 10% and 90% points. Its count includes its share of the bonds, so a formally empty shell has one too.", "Energies are from the Fermi level, and states are counted down to −17 eV. A shell may have gaps between its marks, so its centre is a mean and needn't be a level. Weight in a distant band can pull a mark far out, and the centre too.", "Densities of states are of both spins, and are converged to about 5%, except beside narrow peaks and in dips. Those at the Fermi level are averaged over about 0.1 eV, so beside a steep edge they take in its tail.", "The rest of the states lies in shells that aren't named, such as most elements' outer s, or in no orbital, as between the atoms. Most metals' empty p shells aren't projected on, so their neighbours' counts and shares take in part of that weight.", "These states are calculated without spin–orbit coupling, which would split Sb 5p and Te 5p."], "values": {"filled_shells": {"Ti 3d": {"electrons_per_atom": 2.7, "centre_eV": -1.98, "lower_mark_eV": -5.4, "upper_mark_eV": -0.5}, "Sb 5s": {"electrons_per_atom": 1.8, "centre_eV": -9.16, "lower_mark_eV": -12.7, "upper_mark_eV": -2.7}, "Sb 5p": {"electrons_per_atom": 2.8, "centre_eV": null, "lower_mark_eV": null, "upper_mark_eV": -1.6}, "Te 5s": {"electrons_per_atom": 1.9, "centre_eV": -10.93, "lower_mark_eV": -12.2, "upper_mark_eV": -7.2}, "Te 5p": {"electrons_per_atom": 4.3, "centre_eV": -2.48, "lower_mark_eV": -4.9, "upper_mark_eV": -0.7}}, "states_at_the_fermi_level_per_eV_per_atom": 0.52, "mean_states_per_eV_per_atom_in_ranges_from_the_fermi_level": {"−1.5 to 0 eV": 0.72, "−0.3 to 0 eV": 0.48, "0 to 0.3 eV": 0.43, "0 to 1.5 eV": 0.67}, "shares_at_the_fermi_level_percent": {"Te 5p": 68, "Ti 3d": 20, "Sb 5s": 6, "Sb 5p": 3, "Te 5s": 1, "the rest": 2}, "states_at_the_fermi_level_per_eV_per_atom_of_its_element": {"Ti 3d": 0.62, "Sb 5s": 0.18, "Sb 5p": 0.11, "Te 5s": 0.007, "Te 5p": 0.53}}, "structure": {"cell": {"a": 14.406, "b": 3.9, "c": 7.326, "beta": 118.63}, "sites": [["Ti", "2a", 0, 0, 0], ["Sb", "2d", 0, 0.5, 0.5], ["Te", "4i", 0.1356, 0, 0.8283], ["Te", "4i", 0.3713, 0, 0.7221]], "relaxed_in": "r²SCAN+rVV10", "starting_structure": "a calculated one from the Alexandria database"}, "ground_state": {"method": "r²SCAN+rVV10", "program": "our DFT code", "energy_above_hull_meV_per_atom": 50, "magnetic_order": "none"}, "notes_on_the_results": {"notes": ["Part of Sb 5p lies far down, among the s bands, which pull its lower mark down to −10.5 eV, and can pull its centre too, which comes out at −4.27 eV, so neither is given as a value.", "Within 1.5 eV of the Fermi level the density of states, per eV and atom and averaged over about 0.1 eV, is highest (1.40) at +1.45 eV. Within 1.5 eV of the Fermi level it is lowest (0.13) at +0.50 eV."]}, "run_times": {"this_property": ["Our DFT code, r²SCAN+rVV10 single point with density of states (6 atoms, 600 k-points, 3,240-point k-mesh for the density of states): 41 s on 16 vCPUs (AMD EPYC)."]}}